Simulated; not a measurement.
{"formula": "ErPO4", "space_group": "I4_1/amd", "property": "the optical frequencies, with the atoms that move in each", "method": {"name": "lattice dynamics at Γ, starting from the crystal as relaxed in r²SCAN+D3", "program": "our DFT code", "run_in": "r²SCAN+D3", "as_run": ["Our DFT code calculated the vibrations at Γ by perturbation theory in r²SCAN+D3, for the relaxed crystal."], "in_general": "The harmonic frequencies at the zone centre of the primitive cell are calculated in the ground state's own method and magnetic order, for a metal or an insulator. They leave out the longitudinal shift, anharmonicity and the rest of the zone, so they can't show that a crystal is stable. Against 15 or more crystals' measurements, r²SCAN's and HSE06's highest frequency was typically 2 or 3% off, more if soft. Our DFT code gives the force constants, or VASP the forces on displaced atoms, from which our own scripts take them. The scripts impose the crystal's symmetry and the acoustic sum rule, and find the modes.", "caveats": ["Our PAW files hold the 4f electrons of Er in the core, as those of a trivalent ion, so its 4f moments and levels are left out unless a method treats that shell by name."]}, "notes": ["Our DFT code calculated the vibrations at Γ by perturbation theory in r²SCAN+D3, for the relaxed crystal."], "structure": {"origin_choice": 2, "cell": {"a": 6.812, "c": 5.962}, "sites": [["Er", "4a", 0, 0.75, 0.125], ["P", "4b", 0, 0.25, 0.375], ["O", "16h", 0, 0.0737, 0.2137]], "relaxed_in": "r²SCAN+D3", "starting_structure": "a measured one from the Crystallography Open Database"}, "values": {"lowest_optical_vibration_at_Γ_in_cm⁻¹": 114, "highest_vibration_at_Γ_without_the_longitudinal_shift_in_cm⁻¹": 1073}, "notes_on_the_results": {"notes": ["Optical vibrations at Γ in cm⁻¹, each with the element that has the largest share of its kinetic energy: 114 (100% O), 135 (×2, 76% Er), 144 (95% Er), 187 (×2, 76% O), 206 (×2, 49% O), 238 (100% O), 271 (55% O), 307 (×2, 72% O), 315 (66% O), 326 (100% O), 345 (×2, 96% O), 419 (100% O), 487 (100% O), 514 (×2, 71% O), 562 (100% O), 576 (×2, 78% O), 634 (65% O), 659 (70% O), 995 (100% O), 999 (×2, 59% O), 1010 (100% O), 1031 (×2, 60% O), 1070 (56% O), 1073 (61% O). In a polar crystal these are the transverse frequencies.", "Each element's frequency in cm⁻¹, if one of its atoms moved in every primitive cell, all in step, with the other atoms held, as a root mean square over sites and directions: Er 157, P 740 and O 603. The root mean square of all the frequencies at Γ, with the three acoustic ones as zero, is 581 cm⁻¹."]}, "run_times": {"this_calculation": ["Our DFT code, r²SCAN+D3 DFPT Γ-point phonons with their ground state (12 atoms, 4×4×4 k-mesh): 37 s on 16 vCPUs (AMD EPYC)."]}}